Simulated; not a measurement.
{"formula": "Ba2Ni3O8", "space_group": "C2/m", "property": "Seebeck coefficient against doping and temperature", "of": {"carriers": "holes"}, "method": {"name": "Boltzmann equation at a constant relaxation time, on r²SCAN+U's bands with spin–orbit coupling", "program": "The DFT code and BoltzTraP2 26.3.1", "known_error": "In our tests on 18 doped crystals with gaps under 1 eV in r²SCAN, it missed 76 measured coefficients by 24 μV/K in the median, and nine in ten by under 100."}, "notes": ["BoltzTraP2 interpolated the bands from 248 k-points that symmetry leaves distinct, and misses further points near the edges by about 1 meV.", "Each mass is that of one parabolic band with as many holes and the same conductivity or Seebeck coefficient. Those are of the holes alone, and count the undoped crystal's own among them.", "While one sign of carrier conducts, the coefficient depends on how the relaxation time changes with energy, and not on its length. The second set of values has scattering in proportion to the density of states, which in doped crystals missed measurements by more, nearly always falling short, and sometimes had the wrong sign.", "Doping only moves the Fermi level in the static crystal's bands, which is crude at 10²¹ per cm³. Phonon drag and polarons are left out, and whether the crystal can be so doped or so heated isn't calculated.", "The remaining notes are on the crystal's structure and ground state.", "In a compound of low-spin Fe, Co or Ni without moments, the gap in r²SCAN+U can be too wide as well as too narrow."], "caution": "Some of these results are doubtful; see the notes after them.", "structure": {"cell": {"a": 12.28, "b": 5.832, "c": 5.016, "beta": 108.85}, "sites": [["Ba", "4i", 0.2802, 0, 0.8191], ["Ni", "2a", 0, 0, 0], ["Ni", "4h", 0, 0.2501, 0.5], ["O", "4i", 0.0833, 0, 0.3925], ["O", "4i", 0.4099, 0, 0.5285], ["O", "8j", 0.0841, 0.2208, 0.8802]], "relaxed_in": "r²SCAN+U (U = 2.4 eV on Ni)", "starting_structure": "a guess, made by putting other elements into a known structure and scaling its cell"}, "values": {"net_doping_per_cm3": [1e+18, 1e+19, 1e+20, 1e+21], "seebeck_coefficient_microvolt_per_K": {"300 K": [704, 506, 308, 118], "600 K": [740, 565, 367, 170], "900 K": [28, 392, 399, 204]}, "seebeck_coefficient_with_scattering_by_density_of_states_microvolt_per_K": {"300 K": [674, 476, 280, 93], "600 K": [717, 534, 336, 137], "900 K": [143, 421, 368, 170]}, "seebeck_coefficient_by_axis_microvolt_per_K": {"best conducting": {"300 K": [707, 509, 312, 123], "600 K": [762, 570, 371, 174], "900 K": [-236, 533, 402, 204]}, "second": {"300 K": [699, 500, 302, 106], "600 K": [704, 549, 351, 151], "900 K": [419, 216, 376, 184]}, "third": {"300 K": [736, 538, 344, 186], "600 K": [787, 674, 478, 285], "900 K": [-141, 344, 516, 324]}}, "conductivity_over_relaxation_time_1e18_per_ohm_m_s": {"300 K": [0.0075, 0.075, 0.74, 6.8], "600 K": [0.0059, 0.058, 0.57, 5.2], "900 K": [0.041, 0.058, 0.42, 3.8]}, "conductivity_over_relaxation_time_by_axis_1e18_per_ohm_m_s": {"best conducting": {"300 K": [0.013, 0.13, 1.3, 12], "600 K": [0.01, 0.1, 1.0, 9.2], "900 K": [0.065, 0.093, 0.75, 6.9]}, "second": {"300 K": [0.0094, 0.094, 0.93, 8.2], "600 K": [0.0068, 0.066, 0.65, 5.6], "900 K": [0.048, 0.071, 0.44, 3.9]}, "third": {"300 K": [0.00038, 0.0038, 0.037, 0.39], "600 K": [0.00056, 0.0053, 0.053, 0.59], "900 K": [0.0093, 0.011, 0.068, 0.71]}}, "undoped_seebeck_coefficient_microvolt_per_K": {"600 K": 12, "900 K": -36}, "undoped_seebeck_coefficient_with_scattering_by_density_of_states_microvolt_per_K": {"600 K": 186, "900 K": 86}, "undoped_seebeck_coefficient_by_axis_microvolt_per_K": {"best conducting": {"600 K": -310, "900 K": -291}, "second": {"600 K": 596, "900 K": 383}, "third": {"600 K": -511, "900 K": -201}}, "undoped_conductivity_over_relaxation_time_1e18_per_ohm_m_s": {"600 K": 0.0013, "900 K": 0.04}, "undoped_conductivity_over_relaxation_time_by_axis_1e18_per_ohm_m_s": {"best conducting": {"600 K": 0.0021, "900 K": 0.067}, "second": {"600 K": 0.0014, "900 K": 0.045}, "third": {"600 K": 0.00027, "900 K": 0.0096}}, "undoped_carriers_of_each_sign_per_cm3": {"600 K": 1.1e+17, "900 K": 4.7e+18}, "fermi_level_below_the_valence_band_top_eV": {"300 K": [-0.15, -0.1, -0.03, 0.05], "600 K": [-0.36, -0.24, -0.12, 0.01], "900 K": [-0.46, -0.4, -0.23, -0.04]}, "conductivity_mass_in_electron_masses": {"300 K": [3.8, 3.8, 3.8, 4.2], "600 K": [4.9, 4.9, 4.9, 5.5], "900 K": [6.7, 6.7, 6.7, 7.4]}, "seebeck_mass_in_electron_masses": {"300 K": [5.1, 5.1, 5.0, 4.4], "600 K": [4.0, 4.0, 4.0, 3.7], "900 K": [3.5, 3.5, 3.5, 3.3]}, "highest_power_factor_over_relaxation_time_1e10_W_per_m_K2_s": {"300 K": 11, "600 K": 15, "900 K": 16}, "doping_at_that_power_factor_per_cm3": {"300 K": 5e+20, "600 K": 8e+20, "900 K": 1e+21}, "seebeck_coefficient_at_that_power_factor_microvolt_per_K": {"300 K": 172, "600 K": 186, "900 K": 204}, "gap_of_these_bands_eV": 0.97}, "ground_state": {"method": "r²SCAN+U", "program": "dft", "energy_above_hull_meV_per_atom": 184, "magnetic_order": "none"}, "notes_on_the_results": {"notes": ["The undoped crystal's own electrons and holes change the coefficient by 10 μV/K or more up to 10¹⁸ per cm³ at 600 K and up to 10¹⁹ at 900 K, and the second set's often at heavier doping and lower temperature too. Those values hang on the gap, and on giving electrons and holes the same relaxation time. HSE06 gives these bands a gap of 2.23 eV.", "The bands have a gap of 0.97 eV, against a gap of 0.96 eV without spin–orbit coupling.", "Within 0.3 eV of their top, the valence bands have maxima at the zone-boundary point k = (1, 0, 0) (one valley) and at a point near k = (0.53, 0, 0.33) (2 valleys, 0.27 eV lower). Here k is in the reciprocal axes of the conventional cell. Valleys with a barrier of under 15 meV between them count as one.", "The undoped values hang on the gap, and the coefficient above all on the assumption that electrons and holes have the same relaxation time. At 900 K the two sets disagree even in its sign, so the bands alone don't settle it. At 300 K the gap is too wide for the sums to give them.", "The values without an axis are for grains of all orientations side by side. In so low a symmetry the axes are the conductivity's principal ones, which are found anew at each doping and temperature. It can conduct under 5% as well along the third as it does at best, so the coefficient there is of little use, and a few carriers of the other sign can set it.", "The highest power factor is sought among the dopings of 10¹⁷ to 10²¹ per cm³ that give the coefficient the carriers' own sign, and leave the Fermi level within 0.5 eV of the gap. At 900 K it is still rising at one of those limits."]}, "run_times": {"this_property": ["r²SCAN+U+SOC single point with band energies, 2 runs (13 atoms, 120 k-points): 26 s (bands at 72 k-points) and 57 s (bands at 216 k-points) on 16 vCPUs (AMD EPYC).", "BoltzTraP2, band interpolation and Boltzmann transport (13 atoms, 12 bands, 248 irreducible k-points): 6 s on 4 vCPUs (AMD EPYC).", "BoltzTraP2, band interpolation and search for valleys (13 atoms, 12 bands, 248 irreducible k-points): 3 s on 4 vCPUs (AMD EPYC).", "Together these used 23 vCPU-minutes."]}}